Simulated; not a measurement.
{"formula": "Cs2Sb3O(PO4)3", "space_group": "P-1", "property": "band gap", "method": {"name": "HSE06, without phonons or spin–orbit coupling, but for the values that name the coupling", "program": "dft", "known_error": "In our tests on crystals other than halides to which it gave 4 to 6 eV, HSE06 missed 14 measured band gaps by 0.4 eV on average, nearly always too narrow, and 28 edges of absorption by as much, either way."}, "notes": ["HSE06's band edges were sought on its k-mesh, at points where the ground state's bands lie at or near their edges, and where its own levels pointed to a narrower gap. So a place that symmetry doesn't fix is usually taken from those bands, and is only rough.", "The change that spin–orbit coupling makes to the gap is from HSE06 made self-consistent with it.", "Coordinates of k are in the reciprocal axes of the conventional cell."], "values": {"band_gap_eV": 5.13, "gap_type": "indirect", "valence_top_at": "Γ", "conduction_bottom_at": "near k = (0.33, −0.25, 0.28)", "least_direct_gap_eV": 5.19, "least_direct_gap_at": "near k = (0.3, −0.27, 0.35)", "band_gap_with_spin_orbit_eV": 5.1, "least_direct_gap_with_spin_orbit_eV": 5.16}, "structure": {"cell": {"a": 7.362, "b": 9.693, "c": 11.698, "alpha": 98.72, "beta": 105.05, "gamma": 109.04}, "sites": [["Cs", "2i", 0.0213, 0.1328, 0.2084], ["Cs", "2i", 0.3687, 0.6242, 0.5828], ["Sb", "2i", 0.0715, 0.4047, 0.8105], ["Sb", "2i", 0.3723, 0.1243, 0.6326], ["Sb", "2i", 0.4902, 0.7339, 0.9571], ["P", "2i", 0.0232, 0.2163, 0.5406], ["P", "2i", 0.3317, 0.5321, 0.1659], ["P", "2i", 0.3928, 0.9531, 0.1454], ["O", "2i", 0.0107, 0.3534, 0.6237], ["O", "2i", 0.0937, 0.1192, 0.6267], ["O", "2i", 0.1693, 0.535, 0.23], ["O", "2i", 0.1821, 0.2711, 0.4804], ["O", "2i", 0.193, 0.8765, 0.5479], ["O", "2i", 0.2457, 0.8886, 0.2095], ["O", "2i", 0.2469, 0.6104, 0.8159], ["O", "2i", 0.2675, 0.5621, 0.0398], ["O", "2i", 0.3329, 0.8695, 0.0092], ["O", "2i", 0.3493, 0.3797, 0.1606], ["O", "2i", 0.3947, 0.0532, 0.7867], ["O", "2i", 0.4295, 0.1218, 0.1533], ["O", "2i", 0.4612, 0.3428, 0.7514]], "relaxed_in": "r²SCAN", "starting_structure": "a measured one from the Crystallography Open Database"}, "ground_state": {"method": "r²SCAN", "program": "dft", "energy_above_hull_meV_per_atom": 0, "band_gap_eV": 4.31, "band_gap_with_spin_orbit_eV": 4.28, "magnetic_order": "none"}, "run_times": {"this_property": ["HSE06 single point with band energies, 2 runs (42 atoms): 25 s (8 k-points, bands at 2 k-points) and 44 s (12 k-points, bands at 9 k-points) on 32 vCPUs (AMD EPYC).", "HSE06+SOC single point with band energies (42 atoms, 8 k-points, bands at 2 k-points): 3.8 min on 32 vCPUs (AMD EPYC).", "Together these used 2.6 vCPU-hours."]}}